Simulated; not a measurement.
{"formula": "La2IrSi3", "space_group": "Fmmm", "property": "plasma frequency and Fermi velocity", "method": {"name": "r²SCAN", "program": "The DFT code and BoltzTraP2 26.3.1", "known_error": "In our tests on 28 metals, its plasma frequencies missed the measured ones by 13% in the median and were mostly too high, most of all in the magnets Fe and FeSn, at 1.7 and 2.6 times the measured."}, "notes": ["BoltzTraP2 interpolated the bands from 2533 irreducible k-points. The sums over the Fermi surface are at 300 K, without spin–orbit coupling. The plasma frequency is Drude's, unscreened. All electrons are taken to have one mean free path λ, which isn't calculated. Correlations that make electrons heavier are left out."], "structure": {"cell": {"a": 8.306, "b": 8.791, "c": 14.34}, "sites": [["La", "8f", 0.25, 0.25, 0.25], ["La", "8h", 0, 0.2469, 0], ["Ir", "8i", 0, 0, 0.1661], ["Si", "8i", 0, 0, 0.3324], ["Si", "16n", 0.25, 0, 0.416]], "relaxed_in": "r²SCAN", "starting_structure": "a calculated one from the Alexandria database"}, "values": {"plasma_frequency_eV": 1.9, "rms_fermi_velocity_1e5_m_per_s": 3.19, "resistivity_times_mean_free_path_1e-16_ohm_m2": 47.0, "lowest_plasma_frequency_eV": 1.73, "highest_plasma_frequency_eV": 2.13, "resistivity_times_mean_free_path_along_best_axis_1e-16_ohm_m2": 39.9, "resistivity_times_mean_free_path_along_worst_axis_1e-16_ohm_m2": 54.8}, "ground_state": {"method": "r²SCAN", "program": "dft", "energy_above_hull_meV_per_atom": 8, "magnetic_order": "none"}, "notes_on_the_results": {"notes": ["The plasma frequency is 2.13 eV along b, 1.82 along a and 1.73 along c, with a root mean square of 1.90. On their own k-mesh, these sums have 0.30 states per eV and atom at the Fermi level.", "The resistivity times λ is 39.9 × 10⁻¹⁶ Ω m² along b, 48.8 along a and 54.8 along c, with a harmonic mean of 47.0.", "The remaining notes are on the crystal's structure and ground state.", "The crystal lies 8 meV per atom above another structure of this formula, one built by analogy with a form of La₂RhSi₃, in space group P6/mmm."]}, "run_times": {"this_property": ["r²SCAN single point with band energies, 10 runs (12 atoms, 192 k-points): from 12 s (bands at 62 k-points) to 52 s (bands at 1,266 k-points) on 16 vCPUs (AMD EPYC), summing to 5.3 min.", "BoltzTraP2, band interpolation and Boltzmann transport, 5 runs (12 atoms, 6 bands): from 3 s (62 irreducible k-points) to 41 s (2,533 irreducible k-points) on 4 vCPUs (AMD EPYC), summing to 58 s.", "Together these used 88 vCPU-minutes."]}}